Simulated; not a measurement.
{"formula": "Mg5Ag4Zn2", "space_group": "P-1", "property": "optical response and colour of a metal", "method": {"name": "r²SCAN", "program": "our DFT code", "known_error": "In our tests on 21 metals, its reflectance near 633 nm missed the measured one by 4 percentage points in the median, but by 19 to 28 in copper, TiN and AuAl₂, and in an earlier test by 38 in VN."}, "notes": ["The spectrum is that of independent particles, without local fields or spin–orbit coupling. The free electrons' damping isn't calculated, but taken as 0.1 eV. The transitions between bands are smeared by 0.1 eV, and their lifetimes, which would smooth peaks and dips, are left out.", "A reflectance is a flat surface's at normal incidence, and the colour is that of its mirror reflection in daylight. They and ε are means over polarisations. The film is free-standing and has that mean ε, and the sunlight is AM1.5G. The sphere is far smaller than the wavelength, and a value for a range is a mean over photon energy.", "r²SCAN puts the filled d bands of Ag too high, so any transitions from them begin too low, in a true metal by some tenths of an eV.", "The lowest plasmon is taken as the first energy at which ε₁ rises through zero with an ε₂ under 2, or under 5 if that zero is sharp. The strongest peak of energy loss can lie far higher. Over 8 eV ε₁ often grazes zero, so the plasmon can be many eV wide, and another zero could have counted. Its energy hasn't been tested against measurement.", "The remaining notes are on the crystal's structure and ground state.", "The crystal's structure is within 0.1 Å of space group C2/m."], "values": {"unscreened_plasma_energy_of_free_electrons_eV": 7.12, "least_unscreened_plasma_energy_over_polarisations_eV": 6.47, "polarisation_of_plasmon_and_onset": "in the direction in which the crystal conducts best", "lowest_plasmon_eV": 9.89, "interband_onset_eV": null, "reflectance_percent": {"450 nm": 79, "550 nm": 73, "633 nm": 67, "650 nm": 67}, "permittivity_at_633_nm": {"ε1": -12, "ε2": 28}, "interband_ε2": {"0.5 eV": 58, "0.75 eV": 22, "1 eV": 20, "1.25 eV": 18, "1.5 eV": 20, "2 eV": 27, "3 eV": 7.4, "5 eV": 1.6}, "plasmonic_quality_−ε1/ε2_at_633_nm": 0.43, "colour_CIELAB": {"L*": 88, "a*": -1, "b*": -5, "C*": 5}, "sunlight_absorbed_by_an_opaque_piece_percent": 24, "daylight_through_a_10_nm_film_percent": 15, "width_of_hyperbolic_range_eV": 0.0, "absorption_of_a_small_sphere_in_water_um2_per_um3": {"400 to 700 nm": 9.4, "700 to 1350 nm": 4.2}, "mean_interband_ε2_from_800_to_2500_nm": 23}, "structure": {"cell": {"a": 4.631, "b": 5.45, "c": 8.543, "alpha": 85.92, "beta": 89.86, "gamma": 65.24}, "sites": [["Mg", "1a", 0, 0, 0], ["Mg", "2i", 0.2865, 0.4284, 0.8946], ["Mg", "2i", 0.3561, 0.288, 0.5406], ["Ag", "2i", 0.1668, 0.6654, 0.2753], ["Ag", "2i", 0.4397, 0.1219, 0.1974], ["Zn", "2i", 0.0801, 0.8392, 0.6333]], "relaxed_in": "r²SCAN", "starting_structure": "a calculated one from the Alexandria database"}, "ground_state": {"method": "r²SCAN", "program": "our DFT code", "energy_above_hull_meV_per_atom": 71, "magnetic_order": "none"}, "repeats": [{"of": "a metal's optical spectrum", "report": ["Where the record gives no value, any figure that this repeat has for it isn't a value either.", "Optical spectrum by independent particles, in VASP with r²SCAN, on the structure that r²SCAN relaxed in our DFT code, without local fields or spin–orbit coupling. It takes from our DFT code what the highest bands add to ε₁. The free electrons' damping isn't calculated, but taken as 0.1 eV. VASP smears the transitions by 0.25 eV, against 0.1 in our DFT code, so more of the lowest ones' absorption can show at 0.5 eV.", "The free electrons' plasma energy is 6.91 eV (7.7 nearly perpendicular to the ab plane, 6.9 at 11° from a and 6.0 nearly perpendicular to the ac plane). The plasmon is given for light polarised in the direction in which the crystal conducts best. With the other transitions, the lowest plasmon lies at 10.14 eV, where that polarisation's ε₁ rises through zero and ε₂, with the free electrons' part, is 1.1.", "The transitions between bands give a mean ε₂ of 74 at 0.5 eV, 22 at 1 eV, 27 at 2 eV, 6.6 at 3 eV and 1.5 at 5 eV. Up to 8 eV, it has a peak of 28 at 1.9 eV. For light polarised in the direction in which the crystal conducts best, their ε₂ is already over 1 at 0.3 eV, the lowest energy that is looked at, so no onset is given. A clear window, in which it stays under 1 just above the plasmon, is looked for only where the plasmon lies under 5 eV.", "At 633 nm (1.96 eV) the mean ε is −12 + 28i, so that −ε₁/ε₂ is 0.44, and a flat surface reflects 68%, as a mean over polarisations.", "It reflects 80% at 450 nm, 73% at 550 nm and 67% at 650 nm, with a dip to 64% at 747 nm. In daylight that is a lightness L* of 88, with a* = −1 (red is positive and green negative) and b* = −5 (yellow is positive and blue negative), for a chroma of 6.", "An opaque piece absorbs 24% of sunlight (AM1.5G), and a free film 10 nm thick, with its ε averaged over directions, would pass 15% of daylight.", "A sphere of it in water, far smaller than the wavelength, has a cross-section for absorption, in μm² for each μm³, of 9.7 from 400 to 700 nm and 4.2 from 700 to 1350 nm, as means over photon energy. Between 0.5 and 5 eV its most prominent peak is at 4.94 eV, where it is 330 and ε is −3.8 + 1.5i for the polarisation that absorbs most. The sphere's plasmon needs ε₁ near −3.5 and a small ε₂.", "From 800 to 2500 nm the transitions between bands give a mean ε₂ of 29. Within that range their ε₂ is 74 at 0.5 eV, 33 at 0.75 eV, 22 at 1 eV, 19 at 1.25 eV and 20 at 1.5 eV.", "Between 0.3 and 8 eV, ε₁ has opposite signs for two polarisations over no range that is 0.05 eV wide, so it isn't hyperbolic.", "These values are from the mean of the spectra on several k-meshes, whose plasma energies are 6.8, 6.9 and 7.0 eV."]}], "notes_on_the_results": {"notes": ["The free electrons' plasma energy is 7.12 eV (7.5 at 19° from c, 7.4 at 3° from a and 6.5 at 29° from b). The plasmon is given for light polarised in the direction in which the crystal conducts best. With the transitions between bands, the lowest plasmon lies at 9.89 eV, where that polarisation's ε₁ rises through zero and ε₂, with the free electrons' part, is 1.1.", "Up to 8 eV, the mean ε₂ of the transitions between bands has a local peak of 27 at 2.0 eV. For light polarised in the direction in which the crystal conducts best, the ε₂ of the transitions between bands is already over 1 at 0.3 eV, the lowest energy that is looked at, so no onset is given. A clear window, in which it stays under 1 just above the plasmon, is looked for only where the plasmon lies under 5 eV.", "At 633 nm, depending on the polarisation, the reflectance runs from 63 to 70%, a contrast of 7 points.", "Between 0.5 and 5 eV, a small sphere of it in water absorbs with its most prominent peak at 4.92 eV, where its cross-section for each volume is 316 μm² per μm³ and ε is −3.4 + 1.6i. The sphere's plasmon needs ε₁ near −3.5 and a small ε₂."]}, "run_times": {"this_property": ["Our DFT code, r²SCAN single point with independent-particle optics (11 atoms, 384 k-points, 192-point k-mesh for the optics, 135 bands, k·p interpolation between the k-points): 72 s on 16 vCPUs (AMD EPYC)."]}}